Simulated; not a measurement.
{"property": "formation energy of a vacancy, by several methods", "host": "GeO2", "host_structure": "rutile", "defect": "neutral vacancy of O", "charge": 0, "unpaired_electrons": 0, "definition": "The energy to take one atom of O out of the crystal and into half a free O₂ molecule in its triplet, which each method calculates in a box of 11 Å at Γ, with no empirical correction. The vacancy was relaxed from one slightly shaken start, and no other form or spin was sought. The neutral state needn't be the stable one.", "in_every_method": "The structures are r²SCAN's, in fixed supercells on the host's r²SCAN lattice, and the other methods' values are at those. A method shares the doubts of those that it builds on. There is no zero-point, thermal or spin–orbit term, and the two functionals have no added dispersion term. The values are for supercells with no spin polarisation, and a state with opposite moments on two parts of the defect can be lower.", "check_against_measurements": "The measured energies are few and unsure, and were converted to these references. Those of O vacancies are in MgO, SrO, BaO, Cu₂O and ThO₂, where ThO₂'s is of an ionised vacancy, and the methods agree far better with each other than with MgO's, BaO's and ThO₂'s. Those of F centres are in CsCl, CsBr and CsI.", "methods": [{"method": "r²SCAN", "program": "dft", "how": "Plane-wave PAW DFT at 520 eV, in 288 sites. The structures were relaxed with one mean-value k-point, and the value is from single points with 2×2×2 k-points.", "known_error": "It missed 5 measured O vacancies by 0.98 eV on average (at worst 1.89 too low), and 3 F centres by 0.27.", "formation_energy_eV": 5.04}, {"method": "HSE06", "program": "dft", "how": "r²SCAN's value, plus the change from r²SCAN to HSE06 in self-consistent single points, in 96 sites at 520 eV with 2×2×2 k-points.", "known_error": "It missed 5 measured O vacancies by 1.25 eV on average (at worst 2.31 too low), and 3 F centres by 0.53.", "formation_energy_eV": 4.91}, {"method": "RPA+ on r²SCAN's orbitals", "program": "dft", "how": "r²SCAN's value, plus the change from r²SCAN to exact exchange with random-phase correlation and a local short-range correction, evaluated once on r²SCAN's orbitals. That is for the whole cell of 96 sites at 500 eV, without the cores' correlation, at the one k-point (½, ½, 0).", "known_error": "It missed 5 measured O vacancies by 0.90 eV on average (at worst 1.82 too low), and 3 F centres by 0.13.", "formation_energy_eV": 5.31, "each_run_with_its_scf": ["27.6 minutes on 32 vCPUs, with 27 GiB", "24.9 minutes on 32 vCPUs, with 26 GiB", "0.5 minutes on 32 vCPUs, with 3 GiB"]}, {"method": "RPA+ on HSE06's orbitals", "program": "dft", "how": "HSE06's value, plus the change from HSE06 to exact exchange with random-phase correlation and a local short-range correction, evaluated once on HSE06's orbitals. That is for the whole cell of 96 sites at 500 eV, without the cores' correlation, at the one k-point (½, ½, 0).", "known_error": "It missed 5 measured O vacancies by 0.86 eV on average (at worst 1.76 too low), and 3 F centres by 0.12.", "formation_energy_eV": 5.33, "each_run_with_its_scf": ["33.2 minutes on 32 vCPUs, with 39 GiB", "33.6 minutes on 32 vCPUs, with 38 GiB", "1.1 minutes on 32 vCPUs, with 3 GiB"]}, {"method": "CCSD(T) embedded in RPA+", "program": "dft", "how": "The value in RPA+ on HSE06's orbitals, plus the change when coupled cluster with singles, doubles and perturbative triples replaces it for 46 electrons on and around 2 O and 3 Ge in the perfect crystal, and for the same region with its defect, in the same cell and at the same k-point. It keeps about 8 to 11 virtual natural orbitals for each occupied one, with an MP2 correction for more. The rest of the crystal stays in RPA+. The molecule is wholly in CCSD(T).", "known_error": "It missed 5 measured O vacancies by 0.84 eV on average (at worst 1.71 too low), and 3 F centres by 0.05. More virtual orbitals raised MgO's by 0.03 eV, but a Schottky pair's in NaCl by 0.27. No larger region was tried, and it could move a value by tenths of an eV.", "formation_energy_eV": 5.48, "each_run_with_its_scf_and_rpa": ["61.9 minutes on 32 vCPUs, with 39 GiB", "65.5 minutes on 32 vCPUs, with 38 GiB", "1.1 minutes on 32 vCPUs, with 3 GiB", "3.3 minutes on 32 vCPUs, with 8 GiB"]}], "warnings_in_those_runs": {"correlation_precision": "With these settings, the correlated method runs partly below double precision."}, "structures": {"about": "r²SCAN's places in the smaller cell, in Å, of the atoms near the change, in the perfect crystal and then with each defect. A star marks CCSD(T)'s region.", "unit_cell_ang": [[0.0, 0.0, 2.87], [4.41, 0.0, 0.0], [0.0, 4.41, 0.0]], "supercell_ang": [[0.0, 8.821, 5.74], [8.821, 0.0, -5.74], [0.0, 8.821, -5.74]], "atoms": ["O* 0.00 0.00 0.00 → absent", "Ge* 0.86 0.86 1.43 → 0.82 0.82 1.33", "Ge* 0.86 0.86 -1.43 → 0.82 0.82 -1.34", "Ge* -1.35 -1.35 0.00 → -1.46 -1.46 0.00", "O* 1.71 1.71 0.00 → 1.78 1.78 0.00", "O -2.21 -0.49 1.43 → -2.17 -0.47 1.40", "O -0.49 -2.21 1.43 → -0.47 -2.17 1.40", "O -2.21 -0.49 -1.43 → -2.17 -0.47 -1.41", "O -0.49 -2.21 -1.43 → -0.47 -2.17 -1.41", "O -0.49 2.21 1.43 → -0.51 2.21 1.41", "O 2.21 -0.49 1.43 → 2.22 -0.52 1.41", "O -0.49 2.21 -1.43 → -0.51 2.21 -1.42", "O 2.21 -0.49 -1.43 → 2.22 -0.52 -1.42", "O 0.00 0.00 2.87 → -0.01 -0.01 2.86", "O 0.00 0.00 -2.87 → -0.01 -0.01 -2.87", "O 1.71 -2.70 0.00 → 1.74 -2.72 0.00", "O -2.70 1.71 0.00 → -2.72 1.73 0.00"]}, "run_times": ["r²SCAN relaxation of the crystal, in the DFT code (6 atoms): 12 s on 16 vCPUs (AMD EPYC).", "r²SCAN relaxation, in the DFT code, 3 runs (2 to 287 atoms): 8 to 106 s each on 16 vCPUs (AMD EPYC).", "r²SCAN single point, in the DFT code, 5 runs (2 to 288 atoms): 11 to 218 s each on 16 vCPUs (AMD EPYC).", "HSE06 single point, in the DFT code, 3 runs (2 to 96 atoms): 15 to 126 s each on 16 vCPUs (AMD EPYC).", "RPA+ single point on r²SCAN's orbitals, in the DFT code, 2 runs (95 to 96 atoms): 1,496 to 1,658 s each on 32 vCPUs (AMD EPYC).", "RPA+ single point, in the DFT code, 2 runs (2 atoms): 34 to 67 s each on 32 vCPUs (Intel Xeon).", "RPA+ single point on HSE06's orbitals, in the DFT code, 2 runs (95 to 96 atoms): 1,995 to 2,020 s each on 32 vCPUs (AMD EPYC).", "CCSD(T) within RPA+ single point on HSE06's orbitals, in the DFT code, 2 runs (95 to 96 atoms): 3,713 to 3,933 s each on 32 vCPUs (AMD EPYC).", "CCSD(T) within RPA+ single point, in the DFT code (2 atoms): 201 s on 32 vCPUs (Intel Xeon)."]}